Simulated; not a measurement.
{"step": "RhO(MeCp)* → RhO* + (MeCp)*", "abbreviations": {"MeCp": "methylcyclopentadienyl, C6H7"}, "face": "Rh(111)", "about": "Part of a network of reactions for the thermal atomic layer deposition of Rh on itself. The slab was cut from the crystal at rev-vdW-DF2's lattice (a = 3.811 Å), and is 6.6 Å thick, with its lowest 50% of atoms held. In rev-vdW-DF2's tests of this slab with Cl, CO and an adatom, a finer k-mesh than the energies' moved an energy of adsorption by up to 0.01 eV (0.6%), a wider cell (where the site was the same) by 0.04 eV (2.1%), and more held layers by 0.06 eV (3.0%), where the percentages are of those energies' mean size. The clean slab has no moment in rev-vdW-DF2, but r²SCAN+rVV10 has a magnetic state that is 3 meV an atom lower, which isn't used.", "method": "Plane-wave PAW DFT in our DFT code. rev-vdW-DF2 made the structures and vibrations, from starts that learned potentials proposed, and r²SCAN+rVV10, optB88-vdW and RPBE are single points on those structures. optB88-vdW is close kin to rev-vdW-DF2, so their agreement shows little, and RPBE has no dispersion, so it binds large fragments too weakly. A star marks what is adsorbed. Each fragment is alone in its cell on a clean face, where a film that grows is crowded and rough. Energies are electronic, with no zero-point energy unless they say so. The slab is Rh64, with its lowest 32 atoms held, in a cell of 1.01 nm² by 25 Å, with a dipole correction. Its k-mesh is 2×2 shifted for structures and 3×3 shifted for energies, which are extrapolated from a Gaussian smearing of 0.2 eV. Each energy had a search for lower electronic states. rev-vdW-DF2's also tested for a magnet, and the other methods have spin only where it found one. Wavenumbers are with the slab held still, so by the reduced mass the stretch of a bond to one of its atoms is too low, by up to about half where that atom is much the lighter. Reactants and products are each at their lowest found, and apart, from runs that aren't among those timed here. Atoms count as bonded within 1.22 times the sum of their covalent radii plus 0.1 Å, and hollows of different stacking aren't told apart.", "search": "The learned potential PET-MAD began 64 scans, and refined the lowest, which it also tried at 24 other places. Another learned potential climbed from 32 copies of the lowest tops. DFT tried 1 of the lowest paths, and a lower one may exist. Moves between sites and conformers are taken to be faster than the step. One calculator jumped between all these structures, which is the likely cause of any warning on its trajectory's energy.", "known_errors": ["Against 15 barriers of small molecules on Ru, Rh, Ir and NiAl, derived from measurements (three are those of functionals that match molecular beams, one of them RPBE), the mean absolute error was 0.41 eV (46% of the mean size) in rev-vdW-DF2, 0.50 (55%) in r²SCAN+rVV10, 0.35 (39%) in optB88-vdW and 0.16 (18%) in RPBE. On average rev-vdW-DF2 put the 7 from the gas 0.56 eV (77%) too low, the 5 splittings on the surface 0.29 eV (31%) too low and the 3 recombinations 0.28 eV (22%) too high. In rev-vdW-DF2, 29 differences between them of over 0.2 eV (0.87 on average) were 58% off, and 86% had the right sign. So rev-vdW-DF2 missed our pass mark (0.2 eV and 25%, with differences under 50% off and 85% right in sign). RPBE met it. Trends between faces are barely tested. No measured case had a halogen, a precursor or a large ligand, or was on Mo or a silicide.", "In all 26 whole reactions that were checked against tabulated enthalpies (of metal halides, carbonyls and RuO₄), all four methods put the way from the gaseous precursor to the film too far uphill, by a mean 1.6 to 1.9 eV a molecule (47% to 57% of the mean size). Their spread doesn't show this error, and how it's shared among the steps is unknown.", "A random 162 steps were searched again on PET-MAD alone, about three times as hard and from another seed. In rev-vdW-DF2 its top was over 0.1 eV lower (about 14% of a typical barrier) in 24, and that much higher in 11. Only 10 of the lower ones were converged saddles that lead to the products, and those were at most 0.5 eV lower.", "As a test of the program alone, VASP made r²SCAN+rVV10 single points on the same structures for 1099 steps of smaller fragments without spin. Its barriers differed from our DFT code's by a mean 0.004 eV (0.6% of their mean size), and by at most 0.03."], "outcome": "The top is a saddle that was converged on DFT's forces, with a negative curvature along its mode. DFT relaxations from its two sides gave the structures before and after it. Those could stop at 0.05 eV/Å, so either may be a shelf and no true minimum. It's the highest point of a path of several stages, not all of which DFT followed.", "top_above_the_reactants_eV": {"rev-vdW-DF2": 0.7, "r²SCAN+rVV10": 0.64, "optB88-vdW": 0.76, "RPBE": 1.42, "range": "0.78 eV, 89% of their mean size (0.12 eV without RPBE)"}, "reaction_energy_eV": {"rev-vdW-DF2": 0.19, "r²SCAN+rVV10": 0.12, "optB88-vdW": 0.25, "RPBE": 0.78, "range": "0.66 eV, 197% of their mean size (0.13 eV without RPBE)", "signs": "agree"}, "rates": {"about": "By transition-state theory, at kT/h over the highest in free energy of the top and the two sides, with no tunnelling, diffusion or count of equivalent paths. Where two fragments meet, a constant is per site, and is to be multiplied by both coverages. The adsorbate's atoms vibrate harmonically on a rigid slab, with imaginary modes and those under 50 cm⁻¹ raised to that, which understates the entropy of what is loosely bound.", "°C": [200, 300, 400], "forward": {"rev-vdW-DF2_zero_point_change_to_the_top_eV": -0.08, "rev-vdW-DF2_prefactor_over_the_top_at_300_°C_per_s": "4.1e+11", "log10_rate_constant_per_s": {"rev-vdW-DF2": [5.0, 6.1, 7.0], "r²SCAN+rVV10": [5.6, 6.6, 7.4], "optB88-vdW": [4.3, 5.6, 6.5], "RPBE": [-2.7, -0.2, 1.6], "range": [8.3, 6.8, 5.8], "range_without_RPBE": [1.3, 1.0, 0.9]}}, "backward": {"rev-vdW-DF2_zero_point_change_to_the_top_eV": -0.02, "rev-vdW-DF2_prefactor_over_the_top_at_300_°C_per_s": "2.0e+12", "log10_rate_constant_per_s": {"rev-vdW-DF2": [7.1, 8.0, 8.7], "r²SCAN+rVV10": [7.0, 7.9, 8.6], "optB88-vdW": [7.2, 8.1, 8.7], "RPBE": [5.7, 6.9, 7.7], "range": [1.5, 1.2, 1.0], "range_without_RPBE": [0.2, 0.2, 0.1]}}}, "in_rev-vdW-DF2": {"apart": {"RhO(MeCp)*": "Rh to 3 Rh; O to 2 Rh", "RhO*": "Rh to 3 Rh; O to 2 Rh", "(MeCp)*": "C to 1 Rh (×5)"}, "along_the_path": {"before": {"eV_against_the_top_on_the_structures_mesh": -0.48, "parting_Rh1–C11_Å": 2.43, "bonded": "Rh to 3 Rh; C to 1 Rh (×5); O to 2 Rh"}, "top": {"eV_against_the_top_on_the_structures_mesh": 0.0, "parting_Rh1–C11_Å": 3.35, "bonded": "Rh to 3 Rh; C to 1 Rh (×5); O to 3 Rh"}, "after": {"eV_against_the_top_on_the_structures_mesh": -0.42, "parting_Rh1–C11_Å": 3.95, "bonded": "Rh to 3 Rh; C to 1 Rh (×5); O to 2 Rh"}}, "at_the_top": {"bonds_to_the_slab_Å": {"Rh1–Rh(s)": [2.42, 2.67, 2.84], "C6–Rh(s)": [2.19], "C7–Rh(s)": [2.13], "C9–Rh(s)": [2.22], "C11–Rh(s)": [2.14], "C13–Rh(s)": [2.19], "O15–Rh(s)": [2.03, 2.03, 2.38]}, "own_bonds_Å": {"C2–C6": 1.5, "C6–C7": 1.49, "C7–C9": 1.47, "C9–C11": 1.44, "C6–C13": 1.44, "C11–C13": 1.48, "Rh1–O15": 1.94}, "bader_charge_e": -0.69, "bader_charges_e": {"Rh1": 0.24, "C2": 0.03, "C6": -0.06, "C7": -0.09, "C9": -0.09, "C11": -0.08, "C13": -0.1, "O15": -0.79}, "work_function_eV": {"clean": 5.43, "with_it": 4.29}, "d_band_centre_of_the_bonded_atoms_when_clean_eV": -1.77, "largest_move_of_a_slab_atom_Å": 0.2, "wavenumbers_cm-1": "58i 67 104 114 129 156 196 218 288 314 321 354 359 387 425 563 581 630 739 769 781 820 855 882 915 956 971 998 1004 1131 1187 1249 1272 1310 1354 1375 1412 1427 2890 2898 2970 3006 3021 3075 3078", "structure_Å": "Rh1 0.00 0.00 2.08; C2 1.39 6.50 2.98; H3 1.58 6.33 4.06; H4 0.33 6.77 2.86; H5 2.01 7.36 2.67; C6 1.74 5.25 2.23; C7 3.14 4.77 2.11; H8 3.94 5.30 2.64; C9 3.09 3.29 2.16; H10 3.92 2.68 2.51; C11 1.71 2.88 2.18; H12 1.36 1.94 2.64; C13 0.87 4.10 2.19; H14 -0.14 4.10 2.61; O15 -1.49 -1.10 1.49; Rh(s) -0.32 -2.04 0.12; Rh(s) -1.76 0.36 0.11; Rh(s) 1.08 0.34 -0.06; Rh(s) 0.96 5.00 0.20; Rh(s) 3.69 4.98 0.06; Rh(s) 2.38 2.63 0.16; Rh(s) -3.10 -2.00 -0.01"}}, "run_times": ["a search for a fragment's poses with the learned potential PET-MAD (79 atoms): 553 s on 16 vCPUs (AMD EPYC).", "a search for a step's saddles with the learned potential PET-MAD (79 atoms): 4,199 s on 16 vCPUs (AMD EPYC).", "rev-vdW-DF2 search for a saddle and its ends in our DFT code, with the learned potential PET-MAD choosing the steps (79 atoms): 493 s on 16 vCPUs (AMD EPYC).", "rev-vdW-DF2 relaxation of a slab in our DFT code (64 atoms): 27 s on 16 vCPUs (AMD EPYC).", "rev-vdW-DF2 single point on a slab in our DFT code, with a search for lower electronic states, 3 runs (64 to 79 atoms): 18 to 650 s each on 16 vCPUs (AMD EPYC).", "r²SCAN+rVV10 single point on a slab in our DFT code, with a search for lower electronic states, 2 runs (64 to 79 atoms): 101 to 225 s each on 16 vCPUs (AMD EPYC, Intel Xeon).", "optB88-vdW single point on a slab in our DFT code, with a search for lower electronic states, 2 runs (64 to 79 atoms): 40 to 58 s each on 16 vCPUs (AMD EPYC).", "RPBE single point on a slab in our DFT code, with a search for lower electronic states, 2 runs (64 to 79 atoms): 29 to 48 s each on 16 vCPUs (AMD EPYC).", "searches for saddles and their ends with a learned potential, and not DFT (79 atoms): 26 s on one shared H100.", "rev-vdW-DF2 force constants of an adsorbate by finite differences in our DFT code, 3 runs (79 atoms): 404 to 534 s each on 16 vCPUs (AMD EPYC)."]}